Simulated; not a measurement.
{"formula": "Cu2CrF6", "space_group": "Pnnm", "property": "plasma frequency and Fermi velocity", "method": {"name": "r²SCAN+U (U = 3 eV on Cu and 1 eV on Cr)", "program": "The DFT code and BoltzTraP2 26.3.1", "known_error": "In our tests on 28 metals, its plasma frequencies missed the measured ones by 13% in the median and were mostly too high, most of all in the magnets Fe and FeSn, at 1.7 and 2.6 times the measured."}, "notes": ["BoltzTraP2 interpolated the bands from 408 irreducible k-points. The sums over the Fermi surface are at 300 K, without spin–orbit coupling. The plasma frequency is Drude's, unscreened. All electrons are taken to have one mean free path λ, which isn't calculated. Correlations that make electrons heavier are left out.", "These figures depend on the U, and this method can leave a real Mott insulator metallic.", "These are the figures of the magnetic order that is given, and can change much with that order.", "The remaining notes are on the crystal's structure and ground state.", "r²SCAN+U can choose the wrong magnetic order, or give one to a crystal that really has none."], "caution": "Some of these results are doubtful; see the notes after them.", "structure": {"cell": {"a": 4.821, "b": 5.48, "c": 8.614}, "sites": [["Cu", "4e", 0, 0, 0.1891], ["Cr", "2c", 0, 0.5, 0], ["F", "4g", 0.1766, 0.1833, 0], ["F", "8h", 0.234, 0.6343, 0.1577]], "relaxed_in": "r²SCAN+U (U = 3 eV on Cu and 1 eV on Cr)", "starting_structure": "a calculated one from the Alexandria database"}, "values": {"plasma_frequency_eV": 0.25, "rms_fermi_velocity_1e5_m_per_s": 0.37, "resistivity_times_mean_free_path_1e-16_ohm_m2": 325, "lowest_plasma_frequency_eV": 0.14, "highest_plasma_frequency_eV": 0.35, "resistivity_times_mean_free_path_along_best_axis_1e-16_ohm_m2": 189, "resistivity_times_mean_free_path_along_worst_axis_1e-16_ohm_m2": 716, "spin_polarisation_of_current_percent": 100}, "ground_state": {"method": "r²SCAN+U", "program": "dft", "energy_above_hull_meV_per_atom": 75, "magnetic_order": "ferrimagnetic", "kind_of_order_is_decided_in_this_method": false}, "notes_on_the_results": {"notes": ["The plasma frequency is 0.35 eV along c, 0.21 along a and 0.14 along b, with a root mean square of 0.25.", "The resistivity times λ is 189 × 10⁻¹⁶ Ω m² along c, 393 along a and 716 along b, with a harmonic mean of 325.", "The mean plasma frequency is 0.25 eV for the majority spin and 0.00 eV for the minority spin, which add in squares. In these sums the two spins have 0.22 and 0.00 states per eV and atom. With one relaxation time, the current's spin polarisation is 100%, in favour of the majority spin.", "A plasma frequency under 0.2 eV may be mostly the k-mesh's noise.", "The remaining notes are on the crystal's structure and ground state.", "The lowest calculated mixture of competing phases rests on the fitted energy of Cu, with which that metal's compounds are usually off by 0.1 eV for each of its atoms, and seldom by over 0.3. Alloys and other metal-rich compounds of Cu are left out in r²SCAN+U, and one of them might lower the mixture.", "The magnetic order is undecided, since the lowest states are too close to rank with confidence.", "The crystal comes out as a metal with its U, which suits insulators: a U favours moments, and an order of charges or orbitals that would open a gap can be missed."]}, "run_times": {"this_property": ["r²SCAN+U single point with band energies, 5 runs (18 atoms, 360 k-points, spin-polarised): from 27 s (bands at 165 k-points) to 67 s (bands at 320 k-points) on 16 vCPUs (AMD EPYC), summing to 3.9 min.", "BoltzTraP2, band interpolation and Boltzmann transport, 3 runs (18 atoms, 4 bands): from 4 s (72 irreducible k-points) to 4 s (408 irreducible k-points) on 4 vCPUs (Intel Xeon), summing to 12 s.", "Together these used 64 vCPU-minutes."]}}